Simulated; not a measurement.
{"material": "amorphous Al₀.₈Hf₀.₂O₁.₆ on Si", "family": "amorphous insulators on silicon, germanium and other cubic channels", "design": {"channel": "Si", "host": "Al", "guest": "Hf", "share": 0.2, "nitrogen": 0}, "what": "one cell of amorphous Al₀.₈Hf₀.₂O₁.₆", "formula": "Al36Hf9O72", "method": "Quenched from the melt with the learned potential PET-MAD, which also gave the vibrations, and relaxed with its cell in r²SCAN (our DFT code). The gap with vibrations is from one snapshot, so its difference from the gap at rest is noisy. A gap is at Γ. It passes over one filled level for every 20 anions, and up to as many empty ones that are spread over fewer than ten atoms. Our DFT code is version 0.2.0, and VASP is version 6.6.1, in our patched build r10. PET-MAD gives forces in two ways, as the gradient of its energy and by a quicker direct prediction, which needn't agree with it. This cell was quenched with the gradient, and the glasses in the method's own check against measurements with the direct forces. The optical permittivity is from r²SCAN in VASP.", "check_against_measurements": {"summary": "This method failed its check, against internal photoemission from one group on 12 channels and photoemission from seven groups on silicon. Between channels, a change in the insulator's conduction edge over the channel's valence edge was 0.68 eV off (root mean square), where 0.5 was allowed and predicting no change gives 0.70. A change of insulator was 0.69 eV off for electrons, against 0.64, and 0.87 for holes, against 0.92. Without silica, both were about twice as far off as predicting no change. Against internal photoemission, the conduction edges of insulators other than silica lay 0.5 eV too low on silicon, on average, and 0.5 eV too high on germanium. Barriers for holes were 0.7 eV too high on average, and Al₂O₃'s and HfO₂'s on silicon 0.9 to 2.3 eV too high. Nine of the alloy channels weren't compared, SiGe among them. The channel's gap, which the barrier for electrons subtracts, is unchecked, as are the density, the permittivity and the bonds.", "properties": {}}, "caveats": ["By our own rule, a cell is partly crystallised if its cations' strongest Bragg peak is over half a perfect crystal's. Glassy ones have 0.15 to 0.4 of it, and some lie between.", "The hybrid's gaps of these glasses can miss those of real films by about 2 eV either way. Silica's is 9.9 eV against a measured 8.9 (Afanas'ev and Stesmans, 2000)."], "quench_ps": 13.8, "partly_crystallised": false, "density_g_cm3": 4.587, "optical_permittivity_zz": 3.053, "gap_ev": {"r2scan": 4.734, "hse06": 5.803, "dielectric_dependent_pbe0": 7.321, "dielectric_dependent_pbe0_with_vibrations": 7.048}, "cations": {"Al": {"anions_around": 4.583, "median_bond_angstrom": 1.822}, "Hf": {"anions_around": 6.556, "median_bond_angstrom": 2.094}}, "largest_force_left_ev_angstrom": 0.025, "structure_from_learned_potential": {"lattice_angstrom": [[11.145, 0.0, 0.0], [0.0, 11.145, 0.0], [0.0, 0.0, 11.145]], "sites_fractional": [["O", 0.4598, 0.8752, 0.2127], ["O", 0.2553, 0.3127, 0.5734], ["O", 0.7921, 0.3144, 0.5493], ["O", 0.6967, 0.264, 0.1114], ["Al", 0.2619, 0.1557, 0.6423], ["O", 0.6795, 0.6316, 0.8983], ["O", 0.8128, 0.151, 0.3238], ["Al", 0.2662, 0.6805, 0.4577], ["Al", 0.5126, 0.2208, 0.7746], ["Al", 0.5275, 0.5699, 0.4131], ["O", 0.8823, 0.7294, 0.0008], ["Al", 0.1557, 0.9672, 0.4323], ["Al", 0.3, 0.3409, 0.1495], ["O", 0.1913, 0.2117, 0.7768], ["Al", 0.7572, 0.7655, 0.3422], ["O", 0.4616, 0.3181, 0.16], ["Al", 0.9555, 0.1167, 0.3868], ["Al", 0.8072, 0.717, 0.8577], ["Al", 0.0749, 0.1744, 0.1306], ["Al", 0.5828, 0.6154, 0.7731], ["O", 0.2318, 0.4653, 0.217], ["O", 0.6609, 0.2383, 0.7015], ["O", 0.594, 0.1576, 0.8993], ["O", 0.6204, 0.7526, 0.6982], ["Al", 0.5228, 0.863, 0.7492], ["Al", 0.117, 0.3621, 0.7832], ["O", 0.583, 0.2585, 0.4158], ["O", 0.2366, 0.7969, 0.7558], ["O", 0.5157, 0.4771, 0.2862], ["O", 0.5541, 0.4373, 0.9615], ["O", 0.2595, 0.815, 0.0907], ["Al", 0.5076, 0.4846, 0.1187], ["O", 0.956, 0.3488, 0.7139], ["Hf", 0.9489, 0.9062, 0.0094], ["Hf", 0.4056, 0.9189, 0.0286], ["O", 0.0435, 0.9192, 0.8687], ["Al", 0.1068, 0.5282, 0.2892], ["Al", 0.4773, 0.7293, 0.2548], ["O", 0.3999, 0.2547, 0.904], ["O", 0.4461, 0.8403, 0.878], ["O", 0.1714, 0.6589, 0.3395], ["O", 0.1873, 0.6348, 0.94], ["O", 0.0009, 0.9735, 0.4226], ["O", 0.2754, 0.4292, 0.7807], ["O", 0.0748, 0.0208, 0.0927], ["Al", 0.8172, 0.2686, 0.2079], ["Hf", 0.1644, 0.2712, 0.4199], ["O", 0.5878, 0.9735, 0.0245], ["O", 0.2786, 0.0231, 0.9283], ["O", 0.8367, 0.4406, 0.9388], ["O", 0.3152, 0.2821, 0.3184], ["O", 0.6184, 0.6892, 0.3137], ["Hf", 0.5466, 0.18, 0.0739], ["Al", 0.1888, 0.9373, 0.8279], ["Hf", 0.2416, 0.6162, 0.7772], ["O", 0.848, 0.1974, 0.858], ["Hf", 0.2473, 0.6131, 0.0974], ["O", 0.4396, 0.8948, 0.6168], ["O", 0.088, 0.5268, 0.7384], ["O", 0.8083, 0.0145, 0.0351], ["O", 0.6593, 0.5251, 0.6657], ["Al", 0.9202, 0.3112, 0.9504], ["Al", 0.9089, 0.3806, 0.4562], ["O", 0.8009, 0.8751, 0.8227], ["Al", 0.8353, 0.2342, 0.6896], ["O", 0.4458, 0.0503, 0.412], ["O", 0.2071, 0.1055, 0.4944], ["O", 0.8359, 0.0669, 0.6729], ["O", 0.682, 0.5312, 0.448], ["O", 0.4778, 0.369, 0.7129], ["O", 0.429, 0.1389, 0.6573], ["O", 0.7766, 0.7673, 0.5041], ["O", 0.3955, 0.0775, 0.1314], ["O", 0.4312, 0.5848, 0.8061], ["Al", 0.9425, 0.5096, 0.6939], ["Al", 0.7338, 0.5274, 0.2824], ["Al", 0.9398, 0.681, 0.1447], ["Al", 0.3924, 0.0066, 0.2758], ["O", 0.0588, 0.4236, 0.3926], ["O", 0.0717, 0.3323, 0.9279], ["Al", 0.4999, 0.033, 0.5562], ["Al", 0.4117, 0.4252, 0.8797], ["O", 0.6182, 0.9871, 0.7297], ["Al", 0.6911, 0.9714, 0.1452], ["O", 0.4586, 0.4422, 0.4958], ["Al", 0.1521, 0.9011, 0.1701], ["O", 0.2852, 0.5862, 0.5872], ["O", 0.2333, 0.9607, 0.2917], ["O", 0.0723, 0.1742, 0.2868], ["Al", 0.4637, 0.3361, 0.3413], ["Hf", 0.6225, 0.3669, 0.5779], ["O", 0.6568, 0.0176, 0.5019], ["Al", 0.6573, 0.1205, 0.3745], ["O", 0.0178, 0.8187, 0.1601], ["O", 0.4135, 0.6825, 0.3972], ["Hf", 0.7379, 0.0563, 0.8661], ["O", 0.0543, 0.5778, 0.1486], ["O", 0.2224, 0.0055, 0.6896], ["O", 0.8566, 0.6433, 0.7248], ["O", 0.8977, 0.522, 0.5411], ["Al", 0.2558, 0.1862, 0.9227], ["O", 0.8271, 0.3956, 0.3065], ["O", 0.7632, 0.8832, 0.2458], ["O", 0.9881, 0.2353, 0.4863], ["Al", 0.3499, 0.432, 0.6232], ["O", 0.8445, 0.6487, 0.2701], ["Al", 0.2867, 0.8774, 0.6314], ["Al", 0.7687, 0.6147, 0.575], ["O", 0.937, 0.2493, 0.1032], ["O", 0.6109, 0.0811, 0.2285], ["O", 0.3404, 0.4581, 0.0288], ["Hf", 0.7555, 0.9176, 0.6284], ["O", 0.2143, 0.2286, 0.0758], ["O", 0.4331, 0.6367, 0.135], ["O", 0.6739, 0.5206, 0.1345], ["O", 0.2214, 0.8326, 0.4994], ["Al", 0.7014, 0.4943, 0.9809]]}, "structure_after_r2scan": {"lattice_angstrom": [[11.586, -0.195, -0.02], [-0.195, 11.082, 0.318], [-0.02, 0.318, 10.529]], "sites_fractional": [["O", 0.4176, 0.8854, 0.2598], ["O", 0.2468, 0.3135, 0.5914], ["O", 0.7978, 0.3146, 0.5695], ["O", 0.7108, 0.3094, 0.0909], ["Al", 0.2592, 0.1517, 0.6527], ["O", 0.6837, 0.6187, 0.8999], ["O", 0.8114, 0.1613, 0.3252], ["Al", 0.2829, 0.6828, 0.4424], ["Al", 0.4976, 0.2053, 0.7813], ["Al", 0.5401, 0.571, 0.4035], ["O", 0.8687, 0.7543, 0.0071], ["Al", 0.1497, 0.9746, 0.4133], ["Al", 0.309, 0.3441, 0.1642], ["O", 0.2125, 0.1956, 0.8096], ["Al", 0.7655, 0.7756, 0.3386], ["O", 0.4535, 0.2787, 0.1911], ["Al", 0.9527, 0.1232, 0.3815], ["Al", 0.7992, 0.7257, 0.8621], ["Al", 0.072, 0.2135, 0.1037], ["Al", 0.5853, 0.6109, 0.7717], ["O", 0.199, 0.4476, 0.1904], ["O", 0.6396, 0.2179, 0.7138], ["O", 0.5738, 0.1115, 0.9122], ["O", 0.6031, 0.7512, 0.6837], ["Al", 0.5062, 0.855, 0.7329], ["Al", 0.1375, 0.3438, 0.8012], ["O", 0.5986, 0.2631, 0.4179], ["O", 0.2147, 0.787, 0.7568], ["O", 0.5132, 0.4773, 0.2739], ["O", 0.5642, 0.4195, 0.9696], ["O", 0.258, 0.8061, 0.1062], ["Al", 0.5248, 0.5219, 0.11], ["O", 0.9878, 0.3306, 0.729], ["Hf", 0.9326, 0.9379, 0.0125], ["Hf", 0.4088, 0.8924, 0.045], ["O", 0.0218, 0.9191, 0.8631], ["Al", 0.0968, 0.5216, 0.2782], ["Al", 0.5047, 0.7656, 0.2511], ["O", 0.4126, 0.2492, 0.9231], ["O", 0.4358, 0.8496, 0.8723], ["O", 0.1991, 0.6379, 0.3139], ["O", 0.2109, 0.6228, 0.9605], ["O", 0.0017, 0.9806, 0.4127], ["O", 0.281, 0.4239, 0.7975], ["O", 0.0561, 0.053, 0.0782], ["Al", 0.8228, 0.2812, 0.2015], ["Hf", 0.1622, 0.2809, 0.4214], ["O", 0.576, 0.8631, 0.1079], ["O", 0.2433, 0.9887, 0.963], ["O", 0.8456, 0.4353, 0.89], ["O", 0.3138, 0.3209, 0.3433], ["O", 0.6275, 0.7056, 0.3217], ["Hf", 0.5554, 0.2177, 0.0646], ["Al", 0.1667, 0.9214, 0.8337], ["Hf", 0.2372, 0.6068, 0.7838], ["O", 0.8564, 0.1797, 0.8321], ["Hf", 0.275, 0.6181, 0.1249], ["O", 0.4173, 0.8918, 0.6002], ["O", 0.0869, 0.5213, 0.7676], ["O", 0.7717, 0.0118, 0.0076], ["O", 0.6646, 0.522, 0.6704], ["Al", 0.9229, 0.2985, 0.9188], ["Al", 0.9132, 0.3876, 0.4694], ["O", 0.7713, 0.8778, 0.8003], ["Al", 0.8914, 0.2119, 0.6581], ["O", 0.4329, 0.0922, 0.4016], ["O", 0.199, 0.1106, 0.4906], ["O", 0.8215, 0.0612, 0.6366], ["O", 0.6911, 0.5236, 0.4409], ["O", 0.4762, 0.3634, 0.7229], ["O", 0.4159, 0.132, 0.6605], ["O", 0.7839, 0.7624, 0.5075], ["O", 0.4051, 0.0696, 0.0959], ["O", 0.4399, 0.5791, 0.8108], ["Al", 0.9376, 0.5021, 0.739], ["Al", 0.7568, 0.5316, 0.2824], ["Al", 0.9443, 0.7003, 0.1449], ["Al", 0.3749, 0.0319, 0.2674], ["O", 0.0587, 0.4305, 0.412], ["O", 0.0729, 0.3114, 0.9521], ["Al", 0.49, 0.0359, 0.548], ["Al", 0.4209, 0.4222, 0.8846], ["O", 0.5952, 0.9851, 0.698], ["Al", 0.6858, 0.9655, 0.1418], ["O", 0.4715, 0.4371, 0.4991], ["Al", 0.1589, 0.9299, 0.1269], ["O", 0.2905, 0.5824, 0.5853], ["O", 0.22, 0.9976, 0.2639], ["O", 0.0583, 0.2084, 0.2797], ["Al", 0.4693, 0.3324, 0.3525], ["Hf", 0.6319, 0.3602, 0.5878], ["O", 0.6343, 0.0036, 0.4713], ["Al", 0.6599, 0.1282, 0.3619], ["O", 0.0282, 0.8368, 0.1458], ["O", 0.4272, 0.6765, 0.3906], ["Hf", 0.7199, 0.0646, 0.8238], ["O", 0.0181, 0.5726, 0.1512], ["O", 0.215, 0.9987, 0.694], ["O", 0.8607, 0.6485, 0.7373], ["O", 0.9023, 0.516, 0.5671], ["Al", 0.2848, 0.1515, 0.9627], ["O", 0.8436, 0.402, 0.3071], ["O", 0.7845, 0.9076, 0.2492], ["O", 0.979, 0.2262, 0.5075], ["Al", 0.3556, 0.4307, 0.6245], ["O", 0.8495, 0.6645, 0.2771], ["Al", 0.2701, 0.8744, 0.6254], ["Al", 0.7829, 0.6091, 0.5855], ["O", 0.9188, 0.246, 0.0866], ["O", 0.6232, 0.0966, 0.2018], ["O", 0.3763, 0.4646, 0.0544], ["Hf", 0.7352, 0.9075, 0.6062], ["O", 0.2305, 0.2248, 0.0942], ["O", 0.4508, 0.6685, 0.1257], ["O", 0.6881, 0.5351, 0.1323], ["O", 0.2167, 0.832, 0.4792], ["Al", 0.7174, 0.4666, 0.9833]]}, "run_times": ["r²SCAN and HSE06 on the channel's crystal in our DFT code (8 atoms): 26 s on 16 vCPUs (Intel Xeon).", "melt and quench of the insulator on the channel with PET-MAD, 10 runs (234 atoms): 643 to 3,903 s each on 16 vCPUs (AMD EPYC, Intel Xeon).", "r²SCAN relaxation of the stack in our DFT code, 10 runs (234 atoms): 98 to 256 s each on 16 vCPUs (AMD EPYC, Intel Xeon).", "melt, quench and vibrations of the glass with PET-MAD, on its energy's gradient, 6 runs (117 atoms): 4,605 to 6,360 s each on 4 vCPUs (AMD EPYC).", "r²SCAN relaxation of the glass in our DFT code, 6 runs (117 atoms): 74 to 332 s each on 16 vCPUs (AMD EPYC).", "levels of the glass in our DFT code, once with HSE06 and twice with dielectric-dependent PBE0, 6 runs (117 atoms): 200 to 386 s each on 16 vCPUs (AMD EPYC)."]}